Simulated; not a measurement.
{"formula": "Sr3IrO6", "space_group": "P2_1/c", "property": "lattice thermal conductivity", "of": {"temperature_K": 600}, "method": {"name": "the phonons' Boltzmann equation by relaxation times, with three-phonon and isotope scattering but none by spins, and wave-like tunnelling between branches, on forces from r²SCAN", "program": "The DFT code and phono3py 4.13, with our own scripts for the force constants", "known_error": "In our tests near 300 K, some in PBEsol, crystals that were too anharmonic for this method or had imaginary modes came out at 0.3 to 4 times the measured value."}, "notes": ["The crystal is taken as perfectly ordered, and any mixing of its elements on one kind of site, as in a solid solution, would usually lower the conductivity, and greatly if their masses differ widely.", "The forces are those of the antiferromagnetic state that was calculated, at 0 K. Heat that the spins carry is left out, and so is their scattering of phonons. That scattering would lower the lattice's part, above all where the spins are disordered. In our test at 300 K, MnF₂, MnO and MnTe, and NiO and Fe₂O₃ with a U, came out at 0.7 to 1.4 times their measured conductivities, but Cr₂O₃ at 3.4 times.", "An element's sites are numbered in the order in which the structure lists them.", "Wavevectors q are in the reciprocal axes of the conventional cell.", "The values leave out spin–orbit coupling.", "The remaining notes are on the crystal's structure and ground state.", "With spin–orbit coupling a gap in r²SCAN is usually too narrow, so it needn't be nearer the real one than the gap without.", "The magnetic orders were compared without spin–orbit coupling, which is strong on Ir, and can change which is lowest.", "r²SCAN can choose the wrong magnetic order, or give one to a crystal that really has none."], "caution": "Some of these results are doubtful; see the notes after them.", "structure": {"cell": {"a": 5.817, "b": 6.055, "c": 10.133, "beta": 124.63}, "sites": [["Sr", "2a", 0, 0, 0], ["Sr", "4e", 0.263, 0.0536, 0.7477], ["Ir", "2d", 0.5, 0, 0.5], ["O", "4e", 0.1819, 0.0416, 0.2812], ["O", "4e", 0.2764, 0.6765, 0.0455], ["O", "4e", 0.3919, 0.2355, 0.0608]], "relaxed_in": "r²SCAN", "starting_structure": "a calculated one from the Open Quantum Materials Database"}, "values": {"conductivity_W_per_m_K": null}, "ground_state": {"method": "r²SCAN", "program": "dft", "energy_above_hull_meV_per_atom": 14, "magnetic_order": "antiferromagnetic"}, "notes_on_the_results": {"notes": ["The conductivity isn't settled, since the fitted force constants give imaginary phonons, among them one of 8i cm⁻¹ at q = (1/2, 0, 0) (in the Brillouin zone of P2_1/c), with 67% of its kinetic energy on Sr (38% on Sr2 and 29% on Sr1) and 33% on O (16% on O1 and 11% on O3), which may be the fit's error or a real instability.", "With the imaginary modes simply left out, phono3py gives 1.3 W/(m K) at 600 K, as a mean over directions, with principal values from 1.2 to 1.4. That is by relaxation times and tunnelling, and without four-phonon scattering. It may be far off, and counts as no value. In our test in DFT, five real crystals with modes of up to 110i cm⁻¹ came out at 0.3 to 1.9 times their measured conductivities.", "Its harmonic spectrum, by frozen waves, leaves it unsettled whether any mode is imaginary. The lowest came out at 7i cm⁻¹ at q = (1/2, 0, 0).", "The remaining notes are on the crystal's structure and ground state.", "The crystal lies 14 meV per atom above another structure of this formula, one built by analogy with a form of Sr₃WO₆, in space group P1.", "Without a U, the gap in r²SCAN of a compound with moments on an open d shell can be several times too narrow."]}, "run_times": {"this_property": ["Drawing of randomly displaced supercells: 3 s on 4 vCPUs (AMD EPYC).", "r²SCAN single point, 74 runs (spin-polarised): from 15 s (60 atoms, 6 k-points) to 87 s (100 atoms, 12 k-points) on 16 vCPUs, summing to 47 min.", "PBEsol+U single point, 2 runs (20 atoms, spin-polarised): 18 s (36 k-points) and 92 s (140 k-points) on 4 vCPUs (Intel Xeon).", "PBEsol+U single point (20 atoms, 192 k-points, spin-polarised): 4 s on one H100 GPU.", "PBEsol+U relaxation (20 atoms, 72 k-points, spin-polarised, 5 steps): 45 s on 4 vCPUs (Intel Xeon 6975P-C).", "PBEsol+U single point with band energies, 2 runs (20 atoms, 140 k-points, spin-polarised): 1.7 min (bands at 67 k-points) and 2.4 min (bands at 240 k-points) on 4 vCPUs (Intel Xeon 6975P-C).", "PBEsol+U single point with band energies (20 atoms, 140 k-points, bands at 15 k-points, spin-polarised): 26 s on 16 vCPUs (Intel Xeon).", "PBEsol+U DFPT permittivity and Born charges with their ground state (20 atoms, 140 k-points, 192-point k-mesh for the field's response in a reduced basis, spin-polarised): 4.3 min on one H100 GPU.", "phono3py, harmonic phonons, after a fit of force constants to given forces (20 atoms, 315 q-points): 1.7 min on 16 vCPUs (AMD EPYC).", "phono3py, phonon Boltzmann transport by relaxation times with three-phonon scattering, after a fit of force constants to given forces (20 atoms, 315 q-points): 4.0 min on 16 vCPUs (AMD EPYC).", "Together these used 14 vCPU-hours and 4.4 min of an H100."]}}